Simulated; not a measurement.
{"formula": "Cd2MnBr6", "space_group": "P-31m", "property": "band gap", "method": {"name": "HSE06, without phonons or spin–orbit coupling", "program": "dft", "known_error": "We have no test on such magnets, and in our tests on 44 magnetic insulators of 3d metals HSE06 missed the measured gap by 0.7 eV on average."}, "notes": ["Whether the gap is direct is judged in the zone of the magnetic cell, which is twice as large as the crystal's primitive cell and folds its bands.", "Excitations within a partly filled d shell can absorb light far below this gap.", "The remaining notes are on the crystal's structure and ground state.", "r²SCAN+U+rVV10 can choose the wrong magnetic order, or give one to a crystal that really has none."], "values": {"band_gap_eV": 3.85, "gap_type": "indirect", "least_direct_gap_eV": 3.92, "sizes_of_the_largest_moments_within_atomic_spheres_μB": {"Mn": 4.57}}, "structure": {"cell": {"a": 6.827, "c": 6.275}, "sites": [["Cd", "2c", "1/3", "2/3", 0], ["Mn", "1a", 0, 0, 0], ["Br", "6k", 0.3251, 0, 0.2471]], "relaxed_in": "r²SCAN+U+rVV10 (U = 1.7 eV on Mn)", "starting_structure": "a calculated one, made by putting other elements into a structure from the Materials Project or the Crystallography Open Database and relaxing it with the learned potential PET-OMat"}, "ground_state": {"method": "r²SCAN+U+rVV10", "program": "dft", "energy_above_hull_meV_per_atom": 3, "band_gap_eV": 3.21, "magnetic_order": "antiferromagnetic"}, "run_times": {"this_property": ["HSE06 single point with band energies (18 atoms, 12 k-points, bands at 8 k-points, spin-polarised): 1.9 min on 16 vCPUs (Intel Xeon)."]}}